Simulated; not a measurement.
{"formula": "Sc2ZrIr2", "space_group": "P-3m1", "property": "plasma frequency and Fermi velocity", "method": {"name": "r²SCAN", "program": "The DFT code and BoltzTraP2 26.3.1", "known_error": "In our tests on 28 metals, its plasma frequencies missed the measured ones by 13% in the median and were mostly too high, most of all in the magnets Fe and FeSn, at 1.7 and 2.6 times the measured."}, "notes": ["BoltzTraP2 interpolated the bands from 231 irreducible k-points. The sums over the Fermi surface are at 300 K, without spin–orbit coupling. The plasma frequency is Drude's, unscreened. All electrons are taken to have one mean free path λ, which isn't calculated. Correlations that make electrons heavier are left out."], "structure": {"cell": {"a": 4.496, "c": 5.686}, "sites": [["Sc", "2d", "1/3", "2/3", 0.3467], ["Zr", "1a", 0, 0, 0], ["Ir", "2d", "1/3", "2/3", 0.8391]], "relaxed_in": "r²SCAN", "starting_structure": "a calculated one from the Alexandria database"}, "values": {"plasma_frequency_eV": 4.35, "rms_fermi_velocity_1e5_m_per_s": 5.27, "resistivity_times_mean_free_path_1e-16_ohm_m2": 14.1, "lowest_plasma_frequency_eV": 4.31, "highest_plasma_frequency_eV": 4.41, "resistivity_times_mean_free_path_along_best_axis_1e-16_ohm_m2": 13.7, "resistivity_times_mean_free_path_along_worst_axis_1e-16_ohm_m2": 14.4}, "ground_state": {"method": "r²SCAN", "program": "dft", "energy_above_hull_meV_per_atom": 37, "magnetic_order": "none"}, "notes_on_the_results": {"notes": ["The plasma frequency is 4.31 eV in the ab plane and 4.41 along c, with a root mean square of 4.35. On their own k-mesh, these sums have 0.52 states per eV and atom at the Fermi level.", "The resistivity times λ is 14.4 × 10⁻¹⁶ Ω m² in the ab plane and 13.7 along c, with a harmonic mean of 14.1."]}, "run_times": {"this_property": ["r²SCAN single point with band energies, 3 runs (5 atoms, 525 k-points): from 9 s (bands at 98 k-points) to 16 s (bands at 320 k-points) on 4 vCPUs (AMD EPYC), summing to 39 s.", "BoltzTraP2, band interpolation and Boltzmann transport, 2 runs (5 atoms, 3 bands): 6 s (98 irreducible k-points) and 6 s (231 irreducible k-points) on 4 vCPUs (AMD EPYC).", "Together these used 3.4 vCPU-minutes."]}}